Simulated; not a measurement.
{"formula": "FrRb2Br3", "space_group": "P-3m1", "property": "band gap", "method": {"name": "HSE06, without phonons or spin–orbit coupling, but for the values that name the coupling", "program": "dft"}, "notes": ["The change that spin–orbit coupling makes to the gap is from HSE06 made self-consistent with it.", "The remaining notes are on the crystal's structure and ground state.", "Rough estimates, from structures that learned potentials relaxed, put some other structures of this formula higher, and DFT didn't calculate them.", "Nearly all the compounds of Fr from which the hull is built are copies of like elements' compounds, so a missing competing phase is likelier than usual."], "structure": {"cell": {"a": 4.935, "c": 12.275}, "sites": [["Fr", "1a", 0, 0, 0], ["Rb", "2d", "1/3", "2/3", 0.3431], ["Br", "1b", 0, 0, 0.5], ["Br", "2d", "1/3", "2/3", 0.8135]], "relaxed_in": "r²SCAN+rVV10", "starting_structure": "a guess, made by putting other elements into another crystal's structure, with its cell estimated from like compounds, by learned potentials and a fit to DFT's volumes"}, "values": {"band_gap_eV": 5.28, "gap_type": "direct", "valence_top_at": "Γ", "conduction_bottom_at": "Γ", "least_direct_gap_eV": 5.28, "band_gap_with_spin_orbit_eV": 5.09, "least_direct_gap_with_spin_orbit_eV": 5.09}, "ground_state": {"method": "r²SCAN+rVV10", "program": "dft", "energy_above_hull_meV_per_atom": 24, "band_gap_eV": 4.6, "band_gap_with_spin_orbit_eV": 4.43, "magnetic_order": "none"}, "notes_on_the_results": {"on_the_method": {"known_error": "In our tests on ten ionic halides to which it gave 4 to 6 eV, HSE06 was 1.1 to 2.6 eV narrower than the measured band gap."}}, "run_times": {"this_property": ["HSE06 single point with band energies (6 atoms, 36 k-points, bands at 3 k-points): 13 s on 16 vCPUs (Intel Xeon).", "HSE06 single point (6 atoms, 36 k-points): 6 s on 16 vCPUs (Intel Xeon).", "HSE06+SOC single point (6 atoms, 36 k-points): 2.2 min on 32 vCPUs (Intel Xeon).", "Together these used 76 vCPU-minutes."]}}